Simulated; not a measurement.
{"formula": "RuBrCl6", "space_group": "C2/c", "property": "Mössbauer parameters", "of": {"nucleus": "99Ru"}, "method": {"name": "r²SCAN+rVV10", "program": "dft", "known_error": "In our tests its isomer shifts missed 11 measured ones by 0.06 mm/s on average, of a range of 1.9."}, "notes": ["The parameters are for atoms at rest. Velocities are for the γ ray of 89.4 keV. The coupling is eQVzz, for the excited level's tabulated quadrupole moment Q of +231 mb (Stone, IAEA, INDC(NDS)-0833, 2021).", "The hyperfine field rests on the calculated magnetic order, leaves out its orbital and dipolar parts, which can be as large, and isn't given as a value. In our tests on two oxides, with parallel spins, it was 0.9 and 2.9 times the measured one.", "The isomer shift is against Ru metal, from the density at the nucleus by a straight line that is fitted to the measured shifts of 11 sites. Four of those are complex ions, which we calculated in salts of our own choice. We haven't compared this nucleus's calculated couplings with measured ones.", "The gradients are those of the magnetic state, whose order, uneven filling of the orbitals or slight distortion can give a site a gradient or an asymmetry that the structure's symmetry forbids.", "The gradient at Ru depends on how its open d shell is filled, which spin–orbit coupling, left out here, can change. In our tests on four salts of Fe with nearly degenerate d orbitals, the splittings were mostly 1.6 to 3 times too large.", "The remaining notes are on the crystal's structure and ground state.", "Without a U, the gap in r²SCAN+rVV10 of a compound with moments on an open d shell can be several times too narrow.", "r²SCAN+rVV10 can choose the wrong magnetic order, or give one to a crystal that really has none."], "caution": "The crystal's structure or ground state is in some doubt; see the notes after the results.", "values": {"sites": {"Ru": {"isomer_shift_mm_per_s": -0.22, "quadrupole_coupling_mm_per_s": 0.8, "Vzz_1e21_V_per_m2": 10.3, "asymmetry": 0.28, "Vzz_axis": "towards a neighbouring Cl", "contact_hyperfine_field_T": null}}}, "structure": {"cell": {"a": 9.822, "b": 8.967, "c": 10.231, "beta": 101.3}, "sites": [["Ru", "4c", 0.25, 0.25, 0], ["Br", "4e", 0, 0.5026, 0.25], ["Cl", "8f", 0.0376, 0.1836, 0.0381], ["Cl", "8f", 0.1706, 0.4984, 0.9517], ["Cl", "8f", 0.1843, 0.1787, 0.7845]], "relaxed_in": "r²SCAN+rVV10", "starting_structure": "a calculated one from the Alexandria database"}, "ground_state": {"method": "r²SCAN+rVV10", "program": "dft", "energy_above_hull_meV_per_atom": 42, "magnetic_order": "antiferromagnetic"}, "notes_on_the_results": {"notes": ["At Ru the calculation gives a contact hyperfine field of size 38.1 T.", "By Löwdin's projections, Ru's d orbitals hold 6.48 electrons, and dxy + dx²−y² − (dxz + dyz)/2 − dz² is +0.01, with z along the axis of Vzz. These counts move charge from anions to cations, so they compare only between sites with like neighbours, and to about 0.03 electron. A positive imbalance makes Vzz more positive, but uneven p orbitals, which aren't counted, often outweigh it.", "The remaining notes are on the crystal's structure and ground state.", "The ground state leaves out spin–orbit coupling, which is strong on Ru, and can change or remove the moments, and with them the order and any gap."]}, "run_times": {"this_property": ["r²SCAN+rVV10 single point with electric field gradients (32 atoms, 48 k-points, spin-polarised): 1.8 min on 16 vCPUs (Intel Xeon).", "r²SCAN+rVV10 single point (32 atoms, 48 k-points, spin-polarised): 3.0 min on 16 vCPUs (Intel Xeon).", "Together these used 77 vCPU-minutes."]}}